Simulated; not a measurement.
{"formula": "MnSe2", "space_group": "Pa-3", "property": "the gap in a hybrid made for molecules, with unscreened exchange at long range", "method": {"name": "a long-range corrected hybrid, starting from the crystal as relaxed in r²SCAN", "program": "dft", "settings": {"hybrid": "LC-wPBE"}, "run_in": "LC-ωPBE", "as_run": ["The DFT code calculated the crystal as relaxed in r²SCAN, with no atom moved and in its magnetic order, in LC-ωPBE, which has no exact exchange at short range and 100% at long range, on PBE."], "in_general": "CAM-B3LYP (Yanai et al., 2004) and LC-ωPBE (Vydrov and Scuseria, 2006) lack a crystal's screening. Spin–orbit coupling and zero-point motion are left out. Allowing for those, in our tests CAM-B3LYP's gaps were 1 to 3 eV too wide in semiconductors and main-group oxides, and LC-ωPBE's 4 to 5, reaching 5 and 7 with partly filled d shells. CAM-B3LYP was within about 1 eV in alkali halides and alkaline-earth fluorides. The DFT code gives the levels and the moments. Our own scripts find the band edges, taking levels between the k-mesh's points from a like hybrid of shorter range."}, "notes": ["The DFT code calculated the crystal as relaxed in r²SCAN, with no atom moved and in its magnetic order, in LC-ωPBE, which has no exact exchange at short range and 100% at long range, on PBE."], "structure": {"cell": {"a": 6.407}, "sites": [["Mn", "4a", 0, 0, 0], ["Se", "8c", 0.3924, 0.3924, 0.3924]], "relaxed_in": "r²SCAN", "starting_structure": "a measured one from the Crystallography Open Database"}, "values": {"band_gap_by_LC-ωPBE_in_eV": 6.31}, "notes_on_the_results": {"notes": ["Band gap (LC-ωPBE): 6.31 eV, indirect. The least direct gap is 6.62 eV. That is in the zone of the magnetic cell, which is twice as large as the crystal's primitive cell and folds its bands. r²SCAN's own gap is 0.77 eV, and its least direct gap is 1.02 eV.", "Moments in LC-ωPBE: Mn 4.49 (4.34 before) μB, with a net moment of 0.00 μB per formula unit."]}, "run_times": {"this_calculation": ["LC-ωPBE single point (24 atoms, 18 k-points, spin-polarised): 9.8 min on 16 vCPUs (AMD EPYC).", "The DFT code, double-range-separated hybrid single point with band energies (24 atoms, 18 k-points, bands at 8 k-points, spin-polarised): 12 min on 32 vCPUs (AMD EPYC).", "Together these used 8.9 vCPU-hours."]}}